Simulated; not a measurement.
{"material": "amorphous SiO₂/largely crystalline HfO₂ with an oxide layer of 50% Sr and 50% Zr, at 10.9×10¹⁴ cations/cm²", "family": "thinner and thicker dipole layers between amorphous silica and largely crystalline hafnia", "design": {"dopant": "Zr", "codopant": "Sr", "share": 50, "cations": 12}, "added_cations_1e14_per_cm2": {"Sr": 5.44, "Zr": 5.44}, "method": "Learned potentials made this structure. NEP89 quenched the two films, and PET-MAD relaxed them, and then, with every mass set to 25 u, melted the middle of the stack at 5000 K, held it at 3200 K for 4.5 ps, cooled it to 1400 K in 9 ps and then to 100 K, and relaxed it. r²SCAN at 500 eV (PAW, Γ point, dipole correction) then relaxed it for up to 12 steps, towards 0.12 eV/Å. Atoms tagged 0 stayed where the potentials put them, and those tagged 2 moved as one body. The undoped stacks' and crystalline oxides' values were calculated beforehand in the DFT code, with the same PAW files. A threshold shift is the vacuum step of a blank, which is the same stack with a layer of HfO₂, less this stack's. The blank's layer has as many cations as this one. What HSE06 adds to the blank is taken from a blank with eight. No cell was tested for whether bonds still join the silica to the hafnia.", "check_against_measurements": "At this dose the method failed its check. With La, Al and Y, mean shifts from the blank were 0.37 V off, where predicting no shift gives 0.29, though the three came out in the measured order. From the stack with no layer, which wasn't the check's zero, they were 0.20 V off. The measured values were interpolated or scaled from other doses, and the other elements and quantities are unchecked at this one. Measured with Sr alone, in other stacks: the most negative of five caps of unknown dose (Kirsch et al., Applied Physics Letters, 2008), whose shifts were 0.25 to 0.6 V in size (Sivasubramani et al., VLSI Symposium 2007). No measured shift was compared for Zr.", "limits": "There is no silicon channel, gate metal or fixed charge, and the layer was put at the interface by hand. The potentials have no explicit long-range electrostatics. PET-MAD's energies favour large dipoles more than r²SCAN's do, so it probably exaggerates differences between layers. The slab's free faces can set its gap. The melt's height is fixed by an assumed volume for each oxide, which the added thickness mostly repeats.", "note": "This is one small glass. Its step scatters from glass to glass by 0.6 to 1.2 V, depending on the layer, so only the mean of many is a prediction. A state's shares are as the DFT code divides it among the atoms, and another division would give other shares.", "zero_of_the_shifts": "The blank only adds HfO₂ to HfO₂, which should shift nothing, yet its vacuum step lies 0.41 ± 0.05 V from that of the stack with no layer, for an unknown cause. So the zero of these shifts is unsure by about that much, and those from the blank were mostly more negative than the measured ones.", "threshold_shift_of_all_cells_V": {"mean": -0.906, "standard_error": 0.074, "cells": 127, "mean_from_the_stack_with_no_layer": -0.501}, "r2SCAN": {"vacuum_step_hafnia_less_silica_eV": -0.367, "slab_gap_eV": 4.199, "highest_filled_state_shares": {"O": 0.94, "Si": 0.03, "Hf": 0.01, "Sr": 0.01, "Zr": 0.01}, "lowest_empty_state_shares": {"O": 0.53, "Si": 0.15, "Hf": 0.01, "Sr": 0.07, "Zr": 0.24}, "threshold_shift_V": -1.102, "largest_force_left_eV_per_angstrom": 1.197, "dopants": {"Sr": {"effective_coordination_number": 5.57, "oxygen_bond_angstrom": 2.528, "share_of_its_oxygens_on_Si": 0.68, "share_of_its_oxygens_on_Hf": 0.32}, "Zr": {"effective_coordination_number": 5.19, "oxygen_bond_angstrom": 2.091, "share_of_its_oxygens_on_Si": 0.27, "share_of_its_oxygens_on_Hf": 0.62}}, "Si_O_Si_bridges": 41, "oxygens_on_one_Si": 14, "O_O_bonds": 0}, "structure_from_the_learned_potentials": {"cell_angstrom": [10.5, 10.5, 31.0], "elements": "O O Si O O O O O O O Si O O O Si Si O O Si Si O O Si Si O O Si O Si Si O Si Si Si Si Si O Si Si O Si O Si O O O O O Si O O O O O O Si O O O O O O O Si O O Si O O O O O O Hf Hf Hf O O O Hf O O O O O Hf O O O Hf Hf Hf O O O Hf O O O O O Hf O O O O O O O Hf O O O O Hf O Hf O O Hf Hf O O O Hf O O O O O Hf O Hf Hf Hf Hf O Hf O O O Hf O Hf Sr Sr O O Sr Sr Zr O O O Zr O O Zr O Zr O O O O O Zr Sr Sr O O O Zr O O", "tags": "101000101101001011110110100000111000111111111010111100001000001000010111221122212111221111121222212112122121221211111212211122222221111211122221111111111111111111111111111111", "positions_angstrom": [[8.617, 8.979, 10.294], [10.096, 2.97, 6.374], [1.469, 9.823, 11.642], [10.276, 7.886, 8.497], [8.275, 9.634, 7.853], [0.673, 5.413, 7.615], [7.676, 3.42, 10.518], [6.567, 9.819, 5.709], [1.047, 6.274, 10.053], [1.982, 0.367, 12.691], [7.968, 6.648, 6.723], [7.501, 7.515, 13.242], [10.433, 0.871, 7.918], [6.603, 4.826, 8.715], [6.331, 6.746, 12.441], [10.237, 1.318, 6.363], [3.593, 3.942, 13.429], [8.442, 2.573, 13.458], [7.118, 2.383, 14.386], [2.107, 5.449, 11.055], [8.426, 7.992, 5.867], [3.702, 1.832, 11.354], [5.047, 4.087, 12.815], [3.906, 7.888, 8.273], [3.506, 6.267, 11.005], [9.047, 0.356, 5.739], [1.273, 0.52, 8.749], [5.052, 3.951, 6.893], [8.095, 9.594, 6.241], [8.754, 8.41, 8.805], [5.3, 4.163, 11.167], [3.808, 7.823, 11.193], [3.193, 2.54, 10.048], [2.573, 0.771, 6.209], [4.541, 2.48, 7.344], [5.128, 10.182, 6.374], [2.48, 8.525, 11.814], [9.549, 3.736, 13.338], [9.022, 10.274, 11.285], [7.041, 6.062, 11.083], [6.612, 4.624, 10.335], [5.168, 7.898, 12.103], [2.838, 0.539, 16.609], [2.511, 4.012, 10.418], [1.328, 5.467, 12.427], [2.347, 10.496, 7.645], [5.872, 2.775, 13.35], [4.578, 6.407, 8.124], [9.195, 2.938, 10.292], [9.97, 3.573, 11.624], [5.711, 5.525, 13.305], [9.291, 1.254, 10.528], [7.896, 7.128, 8.292], [5.435, 1.147, 7.056], [3.135, 2.264, 6.548], [9.962, 4.317, 7.336], [7.905, 10.282, 12.408], [4.354, 2.448, 8.95], [2.32, 7.533, 8.034], [6.473, 6.124, 6.366], [8.878, 5.3, 6.613], [1.109, 0.936, 5.528], [4.132, 8.495, 9.757], [0.96, 6.769, 8.509], [9.624, 3.639, 8.783], [4.681, 8.892, 7.259], [5.628, 5.337, 7.516], [1.805, 1.906, 9.407], [3.78, 10.468, 5.45], [6.65, 0.139, 17.831], [3.776, 0.416, 17.986], [1.277, 10.001, 10.003], [5.791, 5.725, 23.54], [7.046, 2.223, 25.121], [8.046, 0.359, 19.336], [5.933, 2.31, 21.319], [8.514, 5.727, 23.726], [5.792, 2.224, 23.539], [5.754, 0.474, 25.496], [3.224, 7.627, 19.853], [5.752, 7.48, 25.495], [1.732, 4.355, 17.925], [4.292, 5.812, 19.828], [7.024, 5.878, 19.544], [0.499, 3.976, 25.487], [9.63, 7.475, 24.014], [1.831, 9.51, 19.624], [9.84, 7.528, 21.891], [10.01, 3.881, 21.807], [3.319, 0.584, 20.145], [8.518, 7.487, 20.182], [7.048, 9.222, 25.121], [7.191, 8.954, 19.682], [3.266, 2.226, 23.735], [5.794, 9.22, 23.538], [9.628, 3.975, 24.013], [0.5, 0.475, 25.488], [4.578, 7.465, 21.826], [8.516, 9.224, 23.727], [7.05, 0.483, 21.223], [10.422, 5.84, 16.044], [4.378, 7.478, 24.025], [3.953, 10.34, 15.624], [8.195, 7.473, 25.544], [2.94, 3.975, 25.547], [4.425, 9.285, 20.001], [5.752, 3.978, 25.496], [1.94, 0.476, 21.666], [8.193, 3.975, 25.54], [1.791, 9.224, 25.121], [7.194, 2.359, 19.453], [0.498, 7.475, 25.488], [1.928, 2.149, 19.701], [1.862, 7.492, 21.363], [5.789, 5.71, 21.404], [4.652, 7.685, 17.879], [0.586, 2.048, 21.376], [0.542, 5.719, 23.531], [9.354, 4.113, 18.163], [1.792, 5.723, 25.12], [7.047, 5.725, 25.121], [9.758, 5.739, 20.058], [4.604, 0.57, 21.835], [6.17, 8.793, 15.435], [9.629, 0.476, 24.015], [3.264, 9.228, 23.735], [2.939, 0.476, 25.55], [3.264, 5.727, 23.734], [0.538, 2.223, 23.533], [8.195, 0.474, 25.542], [4.38, 0.476, 24.026], [9.956, 0.457, 21.963], [8.65, 3.777, 20.02], [0.684, 9.312, 21.455], [5.956, 9.187, 21.381], [4.38, 3.978, 24.024], [9.661, 2.008, 19.933], [3.14, 3.932, 19.315], [4.677, 3.992, 21.917], [0.541, 9.22, 23.533], [8.512, 2.224, 23.727], [1.793, 2.225, 25.119], [2.938, 7.475, 25.548], [0.663, 5.81, 21.516], [5.749, 2.34, 17.416], [1.712, 2.698, 12.526], [1.499, 10.148, 16.856], [9.099, 8.361, 15.123], [2.215, 4.415, 15.417], [9.83, 6.834, 11.952], [8.649, 6.416, 15.351], [1.654, 7.129, 18.583], [1.996, 4.607, 20.794], [8.967, 5.239, 13.607], [0.142, 5.711, 18.034], [7.123, 6.151, 16.554], [4.494, 2.34, 19.816], [5.259, 9.46, 17.062], [9.476, 7.499, 18.117], [5.729, 5.977, 17.968], [6.848, 0.79, 14.653], [9.734, 9.237, 20.022], [2.5, 2.058, 16.235], [10.362, 9.533, 11.978], [7.15, 4.029, 21.43], [7.64, 9.406, 14.296], [0.261, 2.183, 17.526], [4.455, 0.6, 13.262], [9.503, 0.113, 17.904], [0.294, 3.392, 14.269], [7.114, 3.226, 15.711], [0.307, 9.095, 18.162], [4.544, 4.405, 17.704], [7.107, 7.396, 21.656]]}, "structure_after_r2SCAN": {"cell_angstrom": [10.5, 10.5, 31.0], "elements": "O O Si O O O O O O O Si O O O Si Si O O Si Si O O Si Si O O Si O Si Si O Si Si Si Si Si O Si Si O Si O Si O O O O O Si O O O O O O Si O O O O O O O Si O O Si O O O O O O Hf Hf Hf O O O Hf O O O O O Hf O O O Hf Hf Hf O O O Hf O O O O O Hf O O O O O O O Hf O O O O Hf O Hf O O Hf Hf O O O Hf O O O O O Hf O Hf Hf Hf Hf O Hf O O O Hf O Hf Sr Sr O O Sr Sr Zr O O O Zr O O Zr O Zr O O O O O Zr Sr Sr O O O Zr O O", "tags": "101000101101001011110110100000111000111111111010111100001000001000010111221122212111221111121222212112122121221211111212211122222221111211122221111111111111111111111111111111", "positions_angstrom": [[8.639, 8.98, 10.292], [10.096, 2.97, 6.374], [1.425, 9.768, 11.534], [10.276, 7.886, 8.497], [8.275, 9.634, 7.853], [0.673, 5.413, 7.615], [7.764, 3.613, 10.547], [6.567, 9.819, 5.709], [1.036, 6.259, 10.048], [2.2, 0.258, 12.44], [7.968, 6.648, 6.723], [7.445, 7.633, 13.26], [10.433, 0.871, 7.918], [6.603, 4.826, 8.715], [6.281, 6.894, 12.404], [10.237, 1.318, 6.363], [3.463, 4.193, 13.164], [8.32, 2.584, 13.058], [7.148, 2.405, 14.166], [2.079, 5.419, 11.071], [8.426, 7.992, 5.867], [3.782, 1.944, 11.374], [4.976, 4.254, 12.759], [3.906, 7.888, 8.273], [3.498, 6.231, 10.989], [9.047, 0.356, 5.739], [1.273, 0.52, 8.749], [5.052, 3.951, 6.893], [8.095, 9.594, 6.241], [8.754, 8.41, 8.805], [5.364, 4.193, 11.155], [3.711, 7.796, 11.171], [3.193, 2.57, 10.069], [2.573, 0.771, 6.209], [4.541, 2.48, 7.344], [5.128, 10.182, 6.374], [2.271, 8.359, 11.697], [9.426, 3.8, 13.05], [8.953, 10.322, 11.258], [6.937, 6.236, 11.015], [6.636, 4.738, 10.338], [5.064, 8.022, 12.086], [2.452, 0.569, 15.782], [2.462, 4.014, 10.375], [1.279, 5.557, 12.438], [2.347, 10.496, 7.645], [5.739, 3.048, 13.559], [4.578, 6.407, 8.124], [9.194, 2.954, 10.246], [10.081, 3.54, 11.493], [5.608, 5.703, 13.238], [9.174, 1.272, 10.455], [7.896, 7.128, 8.292], [5.435, 1.147, 7.056], [3.135, 2.264, 6.548], [9.962, 4.317, 7.336], [7.816, 10.267, 12.357], [4.354, 2.448, 8.95], [2.32, 7.533, 8.034], [6.473, 6.124, 6.366], [8.878, 5.3, 6.613], [1.109, 0.936, 5.528], [4.08, 8.51, 9.758], [0.96, 6.769, 8.509], [9.624, 3.639, 8.783], [4.681, 8.892, 7.259], [5.628, 5.337, 7.516], [1.831, 1.847, 9.466], [3.78, 10.468, 5.45], [6.042, 0.543, 17.264], [3.187, 0.607, 17.262], [1.175, 9.914, 9.914], [5.172, 5.898, 22.67], [6.426, 2.396, 24.251], [7.553, 0.572, 18.536], [5.363, 2.475, 20.454], [7.895, 5.9, 22.856], [5.172, 2.396, 22.669], [5.134, 0.647, 24.626], [2.659, 7.755, 18.978], [5.133, 7.653, 24.625], [1.329, 4.294, 17.099], [3.831, 5.949, 19.02], [6.534, 5.948, 18.762], [-0.12, 4.148, 24.617], [9.011, 7.648, 23.144], [1.195, 9.787, 18.752], [9.232, 7.767, 21.006], [9.491, 4.05, 20.912], [2.667, 0.777, 19.343], [7.904, 7.657, 19.26], [6.429, 9.395, 24.251], [6.495, 9.042, 18.674], [2.647, 2.399, 22.865], [5.175, 9.393, 22.667], [9.009, 4.148, 23.143], [-0.12, 0.648, 24.618], [3.97, 7.657, 20.952], [7.896, 9.397, 22.857], [6.463, 0.596, 20.329], [10.247, 5.942, 15.516], [3.759, 7.651, 23.155], [3.685, 10.21, 15.088], [7.576, 7.646, 24.674], [2.321, 4.148, 24.677], [3.866, 9.447, 19.057], [5.133, 4.15, 24.626], [1.299, 0.611, 20.881], [7.574, 4.148, 24.669], [1.171, 9.397, 24.251], [6.652, 2.615, 18.715], [-0.121, 7.648, 24.618], [1.472, 2.509, 19.209], [1.258, 7.764, 20.498], [5.269, 5.854, 20.571], [4.023, 7.719, 17.113], [-0.048, 2.177, 20.555], [-0.078, 5.892, 22.661], [8.964, 4.333, 17.474], [1.173, 5.896, 24.25], [6.428, 5.898, 24.25], [9.16, 5.976, 19.295], [4.008, 0.716, 20.96], [6.155, 8.907, 15.385], [9.01, 0.649, 23.145], [2.644, 9.401, 22.865], [2.32, 0.649, 24.68], [2.645, 5.9, 22.864], [-0.081, 2.396, 22.663], [7.576, 0.647, 24.672], [3.76, 0.649, 23.156], [9.272, 0.59, 21.064], [8.088, 3.987, 19.214], [0.047, 9.503, 20.508], [5.348, 9.338, 20.506], [3.761, 4.151, 23.154], [9.098, 2.123, 19.017], [2.703, 4.118, 18.544], [4.016, 4.154, 20.998], [-0.079, 9.393, 22.663], [7.892, 2.397, 22.857], [1.173, 2.398, 24.249], [2.319, 7.648, 24.678], [0.064, 6.124, 20.68], [5.243, 2.578, 16.524], [1.771, 2.508, 12.751], [1.016, 10.319, 15.952], [9.218, 8.441, 14.949], [1.969, 5.028, 14.857], [9.924, 7.025, 12.007], [8.372, 6.488, 15.114], [1.15, 7.462, 17.624], [1.298, 5.255, 19.47], [8.774, 5.269, 13.249], [-0.074, 5.744, 17.503], [6.59, 5.91, 15.798], [4.0, 2.491, 18.92], [4.792, 9.604, 16.781], [8.858, 7.436, 17.25], [5.216, 6.116, 17.181], [6.645, 0.866, 14.354], [9.096, 9.404, 18.99], [2.324, 2.051, 15.2], [10.33, 9.708, 11.993], [6.573, 4.204, 20.708], [7.651, 9.577, 14.384], [-0.526, 2.442, 16.357], [4.656, 0.384, 12.874], [8.763, 0.183, 16.756], [0.053, 3.44, 14.111], [7.602, 2.944, 15.605], [-0.341, 9.208, 17.03], [3.996, 4.585, 16.857], [6.523, 7.6, 20.778]]}, "run_times": ["melt and quench of 2 cells with the learned potential PET-MAD, 64 runs (174 atoms): 2,868 to 5,263 s each on 4 vCPUs (AMD EPYC, Intel Xeon).", "r²SCAN relaxation, 127 runs (174 atoms): 126 to 1,047 s each on 16 vCPUs (AMD EPYC, Intel Xeon).", "HSE06 single point, 4 runs (174 atoms): 421 to 773 s each on 16 vCPUs (AMD EPYC)."]}